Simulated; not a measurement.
{"formula": "FeCo2Al8", "space_group": "Immm", "property": "altermagnetism and spin splitting", "method": {"name": "r²SCAN", "program": "dft", "known_error": "Its classing of a given order agreed with a second analysis for all 137 antiferromagnets in our tests, so it is as sure as the calculated order and structure."}, "notes": ["The remaining notes are on the crystal's structure and ground state.", "r²SCAN puts the magnetic metals Cr, Fe and Co too low in energy beside many of their compounds, so one that has been made can seem unstable, most of all where that element is among its competing phases.", "r²SCAN can give a metal moments that are too large, or that the real one lacks, and can choose the wrong order."], "values": {"is_altermagnet": false, "largest_spin_moment_within_a_sphere_μB": 1.73}, "structure": {"cell": {"a": 3.939, "b": 7.107, "c": 10.679}, "sites": [["Fe", "2a", 0, 0, 0], ["Co", "4i", 0, 0, 0.2987], ["Al", "4h", 0, 0.18, 0.5], ["Al", "4j", 0.5, 0, 0.14], ["Al", "8l", 0, 0.2819, 0.1614]], "relaxed_in": "r²SCAN", "starting_structure": "a calculated one from the Alexandria database"}, "ground_state": {"method": "r²SCAN", "program": "dft", "energy_above_hull_meV_per_atom": 61, "magnetic_order": "antiferromagnetic"}, "notes_on_the_results": {"notes": ["In the calculated order, spins are opposed in all of the Fe–Fe pairs at 3.94 Å. The real crystal's pattern can be another.", "It isn't an altermagnet, since a translation takes one spin's atoms to the other's, which makes the two spins' bands the same at every k-point. None of the orders that were searched is one."]}}